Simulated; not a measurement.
{"formula": "LaAuInGa2", "space_group": "Imm2", "property": "optical response and colour of a metal", "method": {"name": "r²SCAN", "program": "dft", "known_error": "In our tests on 21 metals, its reflectance near 633 nm missed the measured one by 4 percentage points in the median, but by 19 to 28 in copper, TiN and AuAl₂, and in an earlier test by 38 in VN."}, "notes": ["The spectrum is that of independent particles, without local fields or spin–orbit coupling. The free electrons' damping isn't calculated, but taken as 0.1 eV. The transitions between bands are smeared by 0.1 eV, and their lifetimes, which would smooth peaks and dips, are left out.", "A reflectance is a flat surface's at normal incidence, and the colour is that of its mirror reflection in daylight. They and ε are means over polarisations. The film is free-standing and has that mean ε, and the sunlight is AM1.5G. The sphere is far smaller than the wavelength, and a value for a range is a mean over photon energy.", "r²SCAN puts the filled d bands of Au too high, so any transitions from them begin too low, in a true metal by some tenths of an eV. r²SCAN misplaces the f levels of La, so the transitions from or to them are unreliable.", "The lowest plasmon is taken as the first energy at which ε₁ rises through zero with an ε₂ under 2, or under 5 if that zero is sharp. The strongest peak of energy loss can lie far higher. Over 8 eV ε₁ often grazes zero, so the plasmon can be many eV wide, and another zero could have counted. Its energy hasn't been tested against measurement."], "values": {"unscreened_plasma_energy_of_free_electrons_eV": 4.01, "least_unscreened_plasma_energy_over_polarisations_eV": 3.37, "polarisation_of_plasmon_and_onset": "along a", "lowest_plasmon_eV": 12.42, "interband_onset_eV": null, "reflectance_percent": {"450 nm": 56, "550 nm": 59, "633 nm": 59, "650 nm": 60}, "permittivity_at_633_nm": {"ε1": -2.1, "ε2": 26}, "interband_ε2": {"0.5 eV": 24, "0.75 eV": 60, "1 eV": 38, "1.25 eV": 36, "1.5 eV": 32, "2 eV": 26, "3 eV": 17, "5 eV": 6.6}, "plasmonic_quality_−ε1/ε2_at_633_nm": 0.08, "colour_CIELAB": {"L*": 81, "a*": 1, "b*": 2, "C*": 2}, "sunlight_absorbed_by_an_opaque_piece_percent": 39, "daylight_through_a_10_nm_film_percent": 19, "width_of_hyperbolic_range_eV": 0.0, "absorption_of_a_small_sphere_in_water_um2_per_um3": {"400 to 700 nm": 13, "700 to 1350 nm": 4.1}, "mean_interband_ε2_from_800_to_2500_nm": 40}, "structure": {"cell": {"a": 4.38, "b": 4.491, "c": 11.256}, "sites": [["La", "2a", 0, 0, 0], ["Au", "2a", 0, 0, 0.37], ["In", "2b", 0, 0.5, 0.2371], ["Ga", "2a", 0, 0, 0.5909], ["Ga", "2b", 0, 0.5, 0.7369]], "relaxed_in": "r²SCAN", "starting_structure": "a calculated one from the Alexandria database"}, "ground_state": {"method": "r²SCAN", "program": "dft", "energy_above_hull_meV_per_atom": 12, "magnetic_order": "none"}, "notes_on_the_results": {"notes": ["The free electrons' plasma energy is 4.01 eV (4.4 along a, 4.2 along b and 3.4 along c). The plasmon is given for light polarised along a, where the crystal conducts best. That polarisation's ε₁ first rises through zero at 0.54 eV, but with an ε₂ of 35 that is too damped to count as a plasmon. The lowest zero that is sharp, or has little loss, is the plasmon at 12.42 eV.", "Up to 8 eV, the mean ε₂ of the transitions between bands has a local peak of 60 at 0.8 eV. For light polarised along a, the ε₂ of the transitions between bands is already over 1 at 0.3 eV, the lowest energy that is looked at, so no onset is given. A clear window, in which it stays under 1 just above the plasmon, is looked for only where the plasmon lies under 5 eV.", "At 633 nm, by axis, ε is −0.32 + 27i along a, −7.3 + 27i along b and 1.4 + 24i along c. Depending on the polarisation, it reflects 59% along a, 64% along b and 56% along c, a contrast of 8 points.", "The absorption of a small sphere of it in water has no strong, clear peak between 0.5 and 5 eV, but rises to 82 μm² per μm³ by 5 eV. The sphere's plasmon needs ε₁ near −3.5 and a small ε₂.", "From 1.21 eV to 2.77 eV, ε₁ is negative for one polarisation and positive for another, and that is the widest of several such stretches. But to count as hyperbolic it has to be larger in size than ε₂ in both, and no such range is 0.05 eV wide. Within that stretch it comes nearest at 1.67 eV, where ε is 0.00 + 28i along a, −3.7 + 36i along b and 2.8 + 28i along c."]}, "run_times": {"this_property": ["r²SCAN single point with independent-particle optics (5 atoms, 576 k-points, 79 bands, k·p interpolation between the k-points): 90 s on 4 vCPUs (AMD EPYC)."]}}